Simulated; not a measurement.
{"molecule": "RhI(CO)2", "what": "How dicarbonyliodorhodium ionises, takes up an electron and breaks into ions, in the gas", "formula": "C2IO2Rh", "ligands": {"CO": "carbonyl"}, "about": "Each species is calculated as one molecule in vacuum, in its lowest form found. Molecules are chosen to fill series, and some have never been made.", "series": ["The ions of MI(CO)2, in the gas", "The ions of Rh(CO)2X, in the gas", "The ions of RhI(CO)ₙ, in the gas", "Ions by the loss of I from MI(CO)2, in the gas", "Ions by the loss of X from Rh(CO)2X, in the gas", "Ions by the loss of I from RhI(CO)ₙ, in the gas", "Ions by the loss of CO from MI(CO)2, in the gas", "Ions by the loss of CO from Rh(CO)2X, in the gas", "Ions by the loss of CO from RhI(CO)ₙ, in the gas"], "method": {"program": "PySCF 2.15.1, with density fitting. Our own code converges most of its orbitals, by direct minimisation, moves the atoms, and does some of its sums in a faster order.", "structures": "Relaxed in ωB97X-D3(BJ) and def2-TZVP (def2-SVP on C and H past 12 atoms), with core potentials beyond Kr, and with diffuse s and p functions for an anion. Differences of its forces gave the harmonic vibrations. Hirshfeld's charges and spins rest on spherical, spin-restricted Hartree–Fock atoms in their ground configurations, with fractional fillings.", "search": "A neutral's shapes, conformers and spins were searched with the learned potential OrbMol-v2, and then with DFT. Each ion was relaxed in its likely spins, first in def2-SVP, from the neutral's structure, from forms that the potential proposed and, with up to 8 atoms, from stretched and bent ones. It's the lowest form that any start reached, even if its bonds changed. Other isomers weren't searched for, and may lie lower.", "energies": "Differences of single points on those structures, with all electrons and scalar relativity (X2C), in x2c-TZVPPall with diffuse s, p and d functions (on H, x2c-TZVPall with a diffuse s). Each electronic state is the lowest found in ωB97X-D3(BJ), and the other methods start from it. Open shells are unrestricted, and so is a singlet where that was found to lower it. The main method is ωB97M-V, whose VV10 term is added after convergence, and B2GP-PLYP is a double hybrid. Each species has the spin that is lowest in ωB97M-V, unless all three other functionals put another lower. PBE0, and r²SCAN more so, tend to spread a hole or an extra electron too widely, which makes such ions too stable. An anion counts only if it holds its electron, in ωB97M-V and at its own structure, since the energy of one that doesn't depends on the basis.", "CCSD(T)": "On BHandHLYP's determinant of the same state, in x2c-QZVPPall with diffuse s to f functions (on H, x2c-TZVPPall with diffuse s and p). The empty orbitals are cut to the natural ones with fillings over about 10⁻⁴, and MP2 adds the rest. The valence is correlated, with the outer core of groups 1 to 12 and the filled d shell of groups 13 and 14. It isn't extrapolated to a complete basis.", "shared_terms": "Every method's value includes the same spin–orbit shift, from two-component X2C with Boettger's screening, in a split-valence basis, with 30% exact and 70% non-collinear Slater exchange, whose spin part is scaled where a transition metal's spin would otherwise change. In tests that scaling itself lowered a state by up to 0.14 eV (2% of an ionisation energy), and which states had it isn't recorded. The shift can also miss much of a degenerate level's lowering, which matters most in small radicals of heavy metals. Adiabatic values and thresholds are for 0 K, with the same unscaled zero-point energies. Vertical ones have none. An affinity is positive where the anion lies below the neutral.", "neutrals_whose_search_was_refined_in_PBE0-D3(BJ)_in_dft": ["Rh(CO)2", "CO"]}, "checks_against_measurements": ["On 24 measured vertical ionisation energies of transition metals' compounds (d⁰ and d¹⁰ halides and oxides, metallocenes and two carbonyls), ωB97M-V is off by a mean of 0.22 eV (2.3%), which passes the limit of 5% that was set beforehand, as do its trends. It had no case like this one, so this counts as unchecked.", "On 23 measured adiabatic ionisation energies of transition metals' compounds (small oxides, carbonyls, Cp compounds and three monofluorides), ωB97M-V is off by a mean of 0.22 eV (2.9%), which passes the limit of 5% that was set beforehand, as do its trends. It had no case like this one, so this counts as unchecked.", "On 36 measured adiabatic electron affinities of transition metals' compounds (mostly oxides and carbonyls, with only two halides), ωB97M-V is off by a mean of 0.20 eV (9.8%), which passes the limit of 12% that was set beforehand, as do its trends. It had no case like this one, so this counts as unchecked.", "On 14 measured vertical detachment energies (two thirds of them of metal halides' closed-shell anions), ωB97M-V is off by a mean of 0.13 eV (2.7%), but that is too few to judge. It gave no value for 1 more. Its mean signed error is -2.0%, and its largest is 0.22 eV. Its differences between related molecules are 17% off, and 5 of the 5 that are clearly not zero have the right sign. The other methods' mean errors are PBE0-D3(BJ) 11.1% on 14, r²SCAN-D4 15.0% on 14, B2GP-PLYP-D3(BJ) 5.4% on 14, CCSD(T) 1.2% on 14.", "On 16 measured thresholds of dissociative ionisation (of halomethanes, three hydrides and three carbonyls), ωB97M-V is off by a mean of 0.25 eV (2.1%), which passes the limit of 3% that was set beforehand, as do its trends. It had no case like this one, so this counts as unchecked.", "Vertical affinities and the other thresholds have no check of their own."], "check_of_the_search": "120 of these molecules, of up to 25 atoms, were drawn at random and calculated again from other starts, with twice the search. Of 63 main-group ones, 59 kept their ionisation energies and adiabatic affinity within 0.05 eV (about 0.5% of an ionisation energy), and in 1 a value changed by over 0.2 eV or only one search found the ion. Of 57 with a transition metal, 54 kept their ionisation energies and adiabatic affinity within 0.05 eV (about 0.5% of an ionisation energy), and in none a value changed by over 0.2 eV or only one search found the ion.", "check_in_a_second_code": "Psi4 1.11 repeated ωB97M-V's single points for 56 small molecules drawn at random, from its own first guess and with no search for the electronic state. Of 99 adiabatic ionisation energies and affinities, 88 agree within 0.02 eV (about 0.2% of an ionisation energy, or 1% of an affinity), and 9 differ by over 0.1 eV. In 8 of those Psi4's total energies are the higher, as they would be if it stopped in a higher state. The median difference is 0.3 meV. ", "doubts": ["ωB97X-D3(BJ)'s bonds from iodine to heavy atoms are often 1 to 2% shorter than PBE0-D3(BJ)'s, and probably too short and stiff. We estimate that this lowers every method's vertical affinity and detachment energy by about 0.05 eV for each iodine, and by up to 0.3 eV (10 to 17%) in SnI4.", "Some of these results are doubtful; see the notes after them."], "ionisation": {"vertical_ionisation_energy": {"eV": {"ωB97M-V": 8.76, "PBE0-D3(BJ)": 8.81, "r²SCAN-D4": 8.81, "B2GP-PLYP-D3(BJ)": 8.89, "CCSD(T)": 8.82}, "agreement": "They agree on its sign, and span 0.13 eV (1% of ωB97M-V's).", "of_which_eV": {"spin–orbit": -0.2}}, "adiabatic_ionisation_energy": {"eV": {"ωB97M-V": 8.74, "PBE0-D3(BJ)": 8.76, "r²SCAN-D4": 8.76, "B2GP-PLYP-D3(BJ)": 9.04, "CCSD(T)": 8.8}, "agreement": "They agree on its sign, and span 0.30 eV (3% of ωB97M-V's).", "of_which_eV": {"zero-point": -0.01, "spin–orbit": -0.09}}, "the_ion's_relaxation_from_the_neutral's_structure_in_ωB97M-V_eV": -0.12, "the_orbital_that_is_emptied_in_ωB97M-V": {"percent_on": {"I 5p": 84, "Rh 4d": 11}, "rms_radius_Å": 1.9, "without_that_electron_it_is_a": "doublet"}}, "attachment": {"vertical_electron_affinity": {"eV": {"ωB97M-V": 1.85, "PBE0-D3(BJ)": 1.9, "r²SCAN-D4": 1.94, "B2GP-PLYP-D3(BJ)": 2.04, "CCSD(T)": 1.92}, "agreement": "They agree on its sign, and span 0.19 eV (10% of ωB97M-V's).", "of_which_eV": {"spin–orbit": -0.01}}, "adiabatic_electron_affinity": {"eV": {"ωB97M-V": 2.36, "PBE0-D3(BJ)": 2.4, "r²SCAN-D4": 2.49, "B2GP-PLYP-D3(BJ)": 2.55, "CCSD(T)": 2.44}, "agreement": "They agree on its sign, and span 0.19 eV (8% of ωB97M-V's).", "of_which_eV": {"zero-point": 0.05, "spin–orbit": -0.01}}, "anion's_vertical_detachment_energy": {"eV": {"ωB97M-V": 2.82, "PBE0-D3(BJ)": 2.82, "r²SCAN-D4": 2.82, "B2GP-PLYP-D3(BJ)": 3.0, "CCSD(T)": 2.81}, "agreement": "They agree on its sign, and span 0.19 eV (7% of ωB97M-V's).", "of_which_eV": {"spin–orbit": -0.03}}, "the_ion's_relaxation_from_the_neutral's_structure_in_ωB97M-V_eV": -0.45, "the_extra_electron's_orbital_in_the_relaxed_anion_in_ωB97M-V": {"percent_on": {"Rh 4d": 44, "C 2s": 16, "C 2p": 15, "I 5p": 12, "O 2p": 6, "beyond the free atoms' filled and partly filled shells": 7}, "rms_radius_Å": 2.0, "without_that_electron_it_is_a": "singlet"}}, "breaking": {"a_threshold_is": "The least energy that an electron has to bring, for two parts at rest in their lowest forms. An ion can appear later than that, since no barrier or rate of breaking is calculated, and attachment happens only at the molecule's resonances, which aren't calculated either. A negative threshold means that the step gives out energy. To break a bond into neutrals or an ion pair, an electron usually has to excite the molecule first, which can take several eV more than the energy given. Only the breaks that are listed were calculated, and another, such as one within a ligand or the loss of H2 or HX, may need less.", "breaks": [{"parts": [{"species": "Rh(CO)2", "name": "dicarbonylrhodium", "spins": {"Rh(CO)2": "doublet", "Rh(CO)2⁺": "singlet", "Rh(CO)2⁻": "singlet"}, "in_ωB97M-V_eV": {"adiabatic ionisation energy": 7.66, "adiabatic electron affinity": 1.82}}, {"species": "I", "name": "iodine atom", "spins": {"I": "doublet", "I⁺": "triplet", "I⁻": "singlet"}, "in_ωB97M-V_eV": {"adiabatic ionisation energy": 10.32, "adiabatic electron affinity": 2.92}}], "thresholds": [{"bond dissociation energy at 0 K": "RhI(CO)2 → Rh(CO)2 + I", "eV": {"ωB97M-V": 2.53, "PBE0-D3(BJ)": 2.67, "r²SCAN-D4": 2.75, "B2GP-PLYP-D3(BJ)": 2.68, "CCSD(T)": 2.69}, "agreement": "They agree on its sign, and span 0.22 eV (9% of ωB97M-V's).", "of_which_eV": {"zero-point": -0.06, "spin–orbit": -0.28}}, {"dissociative ionisation": "e⁻ + RhI(CO)2 → Rh(CO)2⁺ + I + 2 e⁻", "eV": {"ωB97M-V": 10.19, "PBE0-D3(BJ)": 10.52, "r²SCAN-D4": 10.76, "B2GP-PLYP-D3(BJ)": 10.66, "CCSD(T)": 10.48}, "agreement": "They agree on its sign, and span 0.57 eV (6% of ωB97M-V's).", "of_which_eV": {"zero-point": -0.02, "spin–orbit": -0.28}, "dissociation_energy_of_RhI(CO)2⁺_into_these_in_ωB97M-V_eV": 1.45}, {"dissociative ionisation": "e⁻ + RhI(CO)2 → Rh(CO)2 + I⁺ + 2 e⁻", "eV": {"ωB97M-V": 12.86, "PBE0-D3(BJ)": 13.03, "r²SCAN-D4": 13.14, "B2GP-PLYP-D3(BJ)": 12.95, "CCSD(T)": 12.95}, "agreement": "They agree on its sign, and span 0.28 eV (2% of ωB97M-V's).", "of_which_eV": {"zero-point": -0.06, "spin–orbit": -0.49}, "dissociation_energy_of_RhI(CO)2⁺_into_these_in_ωB97M-V_eV": 4.12}, {"dissociative attachment": "e⁻ + RhI(CO)2 → Rh(CO)2⁻ + I", "eV": {"ωB97M-V": 0.72, "PBE0-D3(BJ)": 0.65, "r²SCAN-D4": 0.53, "B2GP-PLYP-D3(BJ)": 0.15, "CCSD(T)": 0.46}, "agreement": "They agree on its sign, and span 0.57 eV (79% of ωB97M-V's).", "of_which_eV": {"zero-point": -0.07, "spin–orbit": -0.28}, "dissociation_energy_of_RhI(CO)2⁻_into_these_in_ωB97M-V_eV": 3.08}, {"dissociative attachment": "e⁻ + RhI(CO)2 → Rh(CO)2 + I⁻", "eV": {"ωB97M-V": -0.39, "PBE0-D3(BJ)": -0.3, "r²SCAN-D4": -0.25, "B2GP-PLYP-D3(BJ)": -0.24, "CCSD(T)": -0.25}, "agreement": "They agree on its sign, and span 0.15 eV (38% of ωB97M-V's).", "of_which_eV": {"zero-point": -0.06, "spin–orbit": 0.03}, "dissociation_energy_of_RhI(CO)2⁻_into_these_in_ωB97M-V_eV": 1.97}, {"ion pair": "e⁻ + RhI(CO)2 → Rh(CO)2⁺ + I⁻ + e⁻", "eV": {"ωB97M-V": 7.27, "PBE0-D3(BJ)": 7.55, "r²SCAN-D4": 7.75, "B2GP-PLYP-D3(BJ)": 7.74, "CCSD(T)": 7.54}, "agreement": "They agree on its sign, and span 0.48 eV (7% of ωB97M-V's).", "of_which_eV": {"zero-point": -0.02, "spin–orbit": 0.03}}]}, {"parts": [{"species": "RhI(CO)", "name": "carbonyliodorhodium", "spins": {"RhI(CO)": "triplet"}, "notes": ["Its ions weren't calculated here."]}, {"species": "CO", "name": "carbon monoxide", "spins": {"CO": "singlet", "CO⁺": "doublet"}, "in_ωB97M-V_eV": {"adiabatic ionisation energy": 14.21}, "notes": ["No form of CO⁻ was found that holds its electron and lies less than 1 eV above CO, in ωB97X-D3(BJ) and without zero-point energy."]}], "thresholds": [{"bond dissociation energy at 0 K": "RhI(CO)2 → RhI(CO) + CO", "eV": {"ωB97M-V": 1.67, "PBE0-D3(BJ)": 2.0, "r²SCAN-D4": 2.29, "B2GP-PLYP-D3(BJ)": 2.2, "CCSD(T)": 2.02}, "agreement": "They agree on its sign, and span 0.62 eV (37% of ωB97M-V's).", "of_which_eV": {"zero-point": -0.11, "spin–orbit": -0.06}}, {"dissociative ionisation": "e⁻ + RhI(CO)2 → RhI(CO) + CO⁺ + 2 e⁻", "eV": {"ωB97M-V": 15.88, "PBE0-D3(BJ)": 15.98, "r²SCAN-D4": 16.12, "B2GP-PLYP-D3(BJ)": 16.23, "CCSD(T)": 16.02}, "agreement": "They agree on its sign, and span 0.35 eV (2% of ωB97M-V's).", "of_which_eV": {"zero-point": -0.1, "spin–orbit": -0.06}, "dissociation_energy_of_RhI(CO)2⁺_into_these_in_ωB97M-V_eV": 7.14}]}], "notes": ["Some or all of the channels that give an ion of RhI(CO) are missing here, and they may need much less than those given."]}, "structures": [{"species": "RhI(CO)2", "spin": "singlet", "spins_relaxed": ["singlet", "triplet"], "starts_relaxed": {"by the learned potential": 22, "by DFT": 12}, "in_ωB97X-D3(BJ)": {"parts": [{"part": "Rh", "count": 1, "Hirshfeld_charge_e": 0.24}, {"part": "I", "count": 1, "distances_Å": {"Rh–I": 2.533}, "Hirshfeld_charge_e": -0.24}, {"part": "CO", "count": 1, "distances_Å": {"Rh–C": 1.89}, "Hirshfeld_charge_e": -0.01}, {"part": "CO", "count": 1, "distances_Å": {"Rh–C": 1.803}, "Hirshfeld_charge_e": 0.01}], "angles_degrees": {"C–Rh–C": [91], "C–Rh–I": [94, 175]}, "zero_point_energy_eV": 0.474, "harmonic_wavenumbers_cm⁻¹": "61 69 98 224 406 410 448 453 521 606 2151 2208", "atoms_Å": "Rh 0.000 0.000 0.000; I 0.499 -2.301 -0.935; C -0.294 1.778 0.569; O -0.480 2.836 0.931; C -0.847 -0.633 1.460; O -1.377 -1.046 2.375"}}, {"species": "RhI(CO)2⁺", "spin": "doublet", "⟨S²⟩_in_ωB97M-V": 0.76, "spins_relaxed": ["doublet", "quartet"], "starts_relaxed": {"by the learned potential": 36, "by DFT": 16}, "in_ωB97X-D3(BJ)": {"parts": [{"part": "Rh", "count": 1, "Hirshfeld_charge_e": 0.45, "Hirshfeld_spin": 0.48}, {"part": "I", "count": 1, "distances_Å": {"Rh–I": 2.465}, "Hirshfeld_charge_e": 0.21, "Hirshfeld_spin": 0.5}, {"part": "CO", "count": 1, "distances_Å": {"Rh–C": 1.839}, "Hirshfeld_charge_e": 0.15, "Hirshfeld_spin": -0.01}, {"part": "CO", "count": 1, "distances_Å": {"Rh–C": 1.998}, "Hirshfeld_charge_e": 0.19, "Hirshfeld_spin": 0.03}], "angles_degrees": {"C–Rh–C": [92], "C–Rh–I": [89, 156]}, "zero_point_energy_eV": 0.466, "harmonic_wavenumbers_cm⁻¹": "60 82 95 242 323 364 374 408 476 532 2259 2295", "atoms_Å": "Rh 0.000 0.000 0.000; I -0.077 -2.163 1.179; C 1.086 -0.758 -1.276; O 1.754 -1.217 -2.053; C -0.625 1.413 -1.267; O -1.021 2.149 -2.011"}}, {"species": "RhI(CO)2⁻", "spin": "doublet", "⟨S²⟩_in_ωB97M-V": 0.76, "starts_relaxed": {"by the learned potential": 17, "by DFT": 7}, "in_ωB97X-D3(BJ)": {"parts": [{"part": "Rh", "count": 1, "Hirshfeld_charge_e": 0.0, "Hirshfeld_spin": 0.63}, {"part": "I", "count": 1, "distances_Å": {"Rh–I": 2.664}, "Hirshfeld_charge_e": -0.52, "Hirshfeld_spin": 0.09}, {"part": "CO", "count": 2, "distances_Å": {"Rh–C": 1.85}, "Hirshfeld_charge_e": -0.25, "Hirshfeld_spin": 0.15}], "angles_degrees": {"C–Rh–C": [94], "C–Rh–I": [127, 139]}, "zero_point_energy_eV": 0.425, "harmonic_wavenumbers_cm⁻¹": "22 56 80 169 258 300 393 473 492 590 1981 2044", "atoms_Å": "Rh 0.000 0.000 0.000; I 0.972 -1.918 -1.574; C -0.035 1.847 0.095; O -0.151 2.978 0.305; C -0.982 -0.240 1.551; O -1.597 -0.218 2.527"}}], "notes_on_the_results": {"doubts": ["ωB97M-V is 0.35 eV from CCSD(T) for RhI(CO)2 → RhI(CO) + CO, so the main value is unsure.", "The spin–orbit shift, which is only rough for a transition metal's ions, is 0.49 eV for e⁻ + RhI(CO)2 → Rh(CO)2 + I⁺ + 2 e⁻.", "The methods disagree on the spin of Rh(CO)2⁺: the triplet is lower in ωB97M-V, by up to 0.08 eV. The relaxed Rh(CO)2⁺ is taken as the singlet in every method.", "The methods disagree on the spin of RhI(CO): the singlet is lower in r²SCAN-D4 and B2GP-PLYP-D3(BJ), by up to 0.19 eV. The relaxed RhI(CO) is taken as the triplet in every method."]}, "run_times": ["search over shapes, conformers and spins, with the learned potential OrbMol-v2, 2 runs (4 to 6 atoms): 25 s each on 4 vCPUs (AMD EPYC).", "ωB97X-D3(BJ) relaxations of a neutral species, with its vibrations, and its single points in four functionals and with spin–orbit coupling, and its ions at that structure, its Hartree–Fock orbitals and its dipole in small fields, in PySCF (6 atoms): 992 s on 8 vCPUs (AMD EPYC).", "CCSD(T) in a quadruple-zeta basis, in PySCF, 13 runs (4 to 6 atoms): 136 to 2,696 s each on 16 vCPUs (AMD EPYC, Intel Xeon).", "search over the ions' shapes, conformers and spins, with the learned potential OrbMol-v2, 2 runs (5 to 6 atoms): 38 to 46 s each on 4 vCPUs (AMD EPYC, Intel Xeon).", "ωB97X-D3(BJ) relaxations of a cation, with its vibrations, and its single points in four functionals and with spin–orbit coupling, in PySCF (6 atoms): 2,131 s on 8 vCPUs (AMD EPYC).", "ωB97X-D3(BJ) relaxations of an anion, with its vibrations, and its single points in four functionals and with spin–orbit coupling, in PySCF (6 atoms): 1,438 s on 8 vCPUs (AMD EPYC).", "ωB97X-D3(BJ) relaxations of a neutral species, with its vibrations, and its single points in four functionals and with spin–orbit coupling, and its ions at that structure, its Hartree–Fock orbitals and its dipole in small fields, in PySCF, 3 runs (1 to 5 atoms): 21 to 1,090 s each on 4 vCPUs (AMD EPYC).", "ωB97X-D3(BJ) relaxations of a cation, with its vibrations, and its single points in four functionals and with spin–orbit coupling, in PySCF, 3 runs (1 to 5 atoms): 26 to 832 s each on 4 vCPUs (AMD EPYC).", "ωB97X-D3(BJ) relaxations of an anion, with its vibrations, and its single points in four functionals and with spin–orbit coupling, in PySCF, 2 runs (1 to 5 atoms): 39 to 536 s each on 4 vCPUs (AMD EPYC).", "CCSD(T) in a quadruple-zeta basis, in PySCF, 5 runs (1 to 2 atoms): 7 to 45 s each on 4 vCPUs (AMD EPYC).", "ωB97X-D3(BJ) relaxations of a neutral species, with its vibrations, and its single points in four functionals and with spin–orbit coupling, in PySCF (4 atoms): 892 s on 4 vCPUs (AMD EPYC).", "ωB97X-D3(BJ) relaxations of an anion, in PySCF (2 atoms): 14 s on 4 vCPUs (AMD EPYC)."]}